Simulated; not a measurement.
{"formula": "Sr2PdAu3As4", "space_group": "P-4m2", "property": "relaxed structure and formation energy", "method": {"name": "r²SCAN", "program": "dft", "known_error": "On compounds other than oxides and halides in our tests, it missed measured formation enthalpies by 0.06 eV per atom and volumes by 1.6% on average. Its competing phases and elements may have used any of our builds. Put on one zero, their energies agreed within 0.13 meV per atom in nine of ten, but about one magnetic run in fifty ended in another state."}, "notes": ["A learned potential took the relaxation's first steps, and DFT finished it. No distortion of lower symmetry was looked for, except any that an order of spins or orbitals brings, so the crystal may be unstable against one.", "The values with spin–orbit coupling rest on a further run, with no atom moved. All the others leave it out.", "The hull is built from a list of measured and predicted phases of these elements, in the same method. Most of those were relaxed by a learned potential and then loosely by DFT, which in a few left the potential's cell as it was.", "In our tests the cohesive energies of 22 transition metals missed by 0.4 eV per atom on average, and a compound carries its elements' errors in proportion.", "The states at the Fermi level are averaged over about 0.1 eV.", "A label such as Au1 counts that element's sites, in the structure's order.", "The formation energy is relative to fcc Sr (ferromagnetic in r²SCAN, unlike the real metal; the moments lower that metal by about 8 meV per Sr atom), fcc Pd (ferromagnetic in r²SCAN, unlike the real metal; the moments lower that metal by about 10 meV per Pd atom), fcc Au and black As (not its usual form).", "Our list of phases has no other structure of this formula, so none was compared."], "values": {"formation_energy_eV_per_atom": -0.613, "energy_above_hull_meV_per_atom": 127, "cohesive_energy_eV_per_atom": 3.56, "band_gap_eV": 0.0, "states_at_fermi_level_per_eV_per_atom": 0.37, "unenhanced_sommerfeld_coefficient_mJ_per_K2_per_mol_of_atoms": 0.88, "density_g_per_cm3": 8.99, "volume_Å3_per_atom": 21.65, "magnetic_order": "none", "formation_energy_with_spin_orbit_eV_per_atom": -0.623, "band_gap_with_spin_orbit_eV": 0.0, "states_at_fermi_level_with_spin_orbit_per_eV_per_atom": 0.37, "dimensions_of_bonding": 3, "is_polar": false, "nearest_neighbours_Å": {"Au–As": 2.53, "Pd–As": 2.63, "Sr–Pd": 3.44}, "neighbours": {"Sr": "2 Pd at 3.44 Å, 6 Au (2 at 3.44 and 4 at 3.46 Å) and 8 As (4 at 3.45 and 4 at 3.50 Å) [1 more As at 3.91 Å]", "Pd": "4 As at 2.63 Å, 4 Au at 3.21 Å and 4 Sr at 3.44 Å [PdAs₄ tetrahedron, angles 105 to 119°]", "Au1": "4 As at 2.63 Å, 4 Pd at 3.21 Å and 4 Sr at 3.44 Å [AuAs₄ tetrahedron, angles 105 to 119°]", "Au2": "5 As (1 at 2.53 and 4 at 2.66 Å) and 4 Sr at 3.46 Å [distorted AuAs₅ square pyramid]", "As1 and As2": "4 Au at 2.66 Å and 4 Sr at 3.50 Å", "As3": "3 Au (1 at 2.53 and 2 at 2.63 Å), 2 Pd at 2.63 Å and 4 Sr at 3.45 Å"}, "lowest_mixture_of_other_formulas": [{"formula": "SrAuAs", "space_group": "P6_3/mmc", "share_of_atoms": 0.6, "formation_energy_eV_per_atom": -1.062, "structure_is_from": "the Materials Project"}, {"formula": "PdAs2", "space_group": "Pa-3", "share_of_atoms": 0.3, "formation_energy_eV_per_atom": -0.345, "structure_is_from": "the Materials Project"}, {"formula": "Au", "share_of_atoms": 0.1}], "energy_above_that_mixture_meV_per_atom": 127}, "structure": {"cell": {"a": 4.543, "c": 10.491}, "sites": [["Sr", "2g", 0, 0.5, 0.2458], ["Pd", "1a", 0, 0, 0], ["Au", "1b", 0.5, 0.5, 0], ["Au", "2g", 0, 0.5, 0.6321], ["As", "1c", 0.5, 0.5, 0.5], ["As", "1d", 0, 0, 0.5], ["As", "2g", 0, 0.5, 0.873]], "relaxed_in": "r²SCAN", "before_relaxation": {"source": "a calculated one from the Alexandria database", "space_group": "P-4m2", "cell": {"a": 4.577, "c": 10.626}, "sites": [["Sr", "2g", 0, 0.5, 0.2461], ["Pd", "1a", 0, 0, 0], ["Au", "1b", 0.5, 0.5, 0], ["Au", "2g", 0, 0.5, 0.6339], ["As", "1c", 0.5, 0.5, 0.5], ["As", "1d", 0, 0, 0.5], ["As", "2g", 0, 0.5, 0.874]]}}, "notes_on_the_results": {"notes": ["Through its 8 As, Sr shares faces with 4 Sr and 5 Au, edges with 4 Sr, 2 Pd and 2 Au, and corners with 4 Sr, 4 Pd and 8 Au. Through its 4 As, Pd shares edges with 4 Sr and 4 Au, and corners with 8 Sr, 4 Pd (Pd–As–Pd 119°) and 4 Au. Through its 4 As, Au1 shares edges with 4 Sr and 4 Pd, and corners with 8 Sr and 8 Au (Au–As–Au 119 to 120°). Through its 5 As, Au2 shares faces with 5 Sr, edges with 4 Au, and corners with 4 Sr, 2 Pd and 6 Au (Au–As–Au 117 to 120°).", "No lower state came from starting with parallel or opposed spins."]}, "run_times": {"relaxation_and_ground_state": ["The learned potential PET-MAD, first guess at the structure, which DFT may not use (10 atoms): 16 s on 4 vCPUs (AMD EPYC).", "r²SCAN single point, 8 runs: from 12 s (10 atoms, 144 k-points, light settings) to 1.9 min (20 atoms, 72 k-points, spin-polarised, light settings) on 4 vCPUs (Intel Xeon), summing to 5.2 min.", "r²SCAN single point (20 atoms, 72 k-points, spin-polarised, light settings): 34 s on 16 vCPUs (Intel Xeon).", "r²SCAN relaxation (10 atoms, 196 k-points, 6 steps): 25 s on 16 vCPUs (Intel Xeon).", "r²SCAN single point with band energies (10 atoms, 196 k-points, bands at 121 k-points): 10 s on 16 vCPUs (AMD EPYC).", "r²SCAN single point with density of states (10 atoms, 147 k-points, 1,176-point k-mesh for the density of states): 11 s on 16 vCPUs (AMD EPYC).", "r²SCAN+SOC single point with density of states (10 atoms, 147 k-points, 1,176-point k-mesh for the density of states): 57 s on 16 vCPUs (Intel Xeon).", "Together these used 58 vCPU-minutes."]}}